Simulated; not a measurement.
{"formula": "Zr8C4ON3", "space_group": "R-3m", "property": "plasma frequency and Fermi velocity", "method": {"name": "r²SCAN", "program": "The DFT code and BoltzTraP2 26.3.1", "known_error": "In our tests on 28 metals, its plasma frequencies missed the measured ones by 13% in the median and were mostly too high, most of all in the magnets Fe and FeSn, at 1.7 and 2.6 times the measured."}, "notes": ["The sums over the Fermi surface are at 300 K, without spin–orbit coupling. The plasma frequency is Drude's, unscreened. All electrons are taken to have one mean free path λ, which isn't calculated. Correlations that make electrons heavier are left out."], "caution": "Some of these results are doubtful; see the notes after them.", "structure": {"cell": {"a": 6.57, "c": 16.153}, "sites": [["Zr", "6c", 0, 0, 0.2509], ["Zr", "18h", 0.1638, 0.8362, 0.0806], ["C", "3a", 0, 0, 0], ["C", "9e", 0.5, 0, 0], ["O", "3b", 0, 0, 0.5], ["N", "9d", 0.5, 0, 0.5]], "relaxed_in": "r²SCAN", "starting_structure": "a calculated one from the Alexandria database"}, "values": {"plasma_frequency_eV": 5.16, "rms_fermi_velocity_1e5_m_per_s": 7.08, "resistivity_times_mean_free_path_1e-16_ohm_m2": 13.8, "lowest_plasma_frequency_eV": 4.6, "highest_plasma_frequency_eV": 5.42, "resistivity_times_mean_free_path_along_best_axis_1e-16_ohm_m2": 12.5, "resistivity_times_mean_free_path_along_worst_axis_1e-16_ohm_m2": 17.4}, "ground_state": {"method": "r²SCAN", "program": "dft", "energy_above_hull_meV_per_atom": 10, "magnetic_order": "none"}, "notes_on_the_results": {"notes": ["The plasma frequency is 5.42 eV in the ab plane and 4.60 along c, with a root mean square of 5.16. On their own k-mesh, these sums have 0.26 states per eV and atom at the Fermi level.", "The resistivity times λ is 12.5 × 10⁻¹⁶ Ω m² in the ab plane and 17.4 along c, with a harmonic mean of 13.8.", "A check of the slopes at some points suggests that the interpolation makes the plasma frequency about 3% too low."]}, "run_times": {"this_property": ["r²SCAN single point with band energies, 27 runs (16 atoms, 6×6×6 k-mesh): from 8 s (bands at 44 k-points) to 49 s (bands at 1,440 k-points) on 16 vCPUs (AMD EPYC), summing to 15 min.", "BoltzTraP2, band interpolation and Boltzmann transport, 5 runs (16 atoms, 6 bands): from 7 s (111 irreducible k-points) to 26 s (2,045 irreducible k-points) on 4 vCPUs (AMD EPYC), summing to 65 s.", "BoltzTraP2, band interpolation and Boltzmann transport, 2 runs (16 atoms, 6 bands): 2.0 min (5,761 irreducible k-points) and 21 min (16,269 irreducible k-points) on 32 vCPUs.", "Together these used 16 vCPU-hours."]}}